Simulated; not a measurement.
{"formula": "Nd2Te3", "space_group": "Pnma", "property": "relaxed structure and formation energy", "method": {"name": "r²SCAN+rVV10", "program": "our DFT code", "known_error": "On compounds with a large volume per atom in our tests, it missed measured formation enthalpies by 0.06 eV per atom and volumes by 1.7% on average. Its competing phases and elements may have used any of our builds. Put on one zero, their energies agreed within 0.13 meV per atom in nine of ten, but about one magnetic run in fifty ended in another state."}, "notes": ["A learned potential took the relaxation's first steps, and DFT finished it. No distortion of lower symmetry was looked for, except any that an order of spins or orbitals brings, so the crystal may be unstable against one.", "The values with spin–orbit coupling rest on a further run, with no atom moved. All the others leave it out. In our tests on six compounds, our DFT code and VASP differed by 0.01 eV per atom on average in the coupling's effect on the formation energy.", "The hull is built from a list of measured and predicted phases of these elements, in the same method. Most of those were relaxed by a learned potential and then loosely by DFT, which in a few left the potential's cell as it was.", "A label such as Nd1 counts that element's sites, in the structure's order.", "The formation energy is relative to double hcp Nd and trigonal Te.", "Nd is calculated as trivalent, with its 4f electrons held in the core, so their moment and levels are left out. Its PAW file is pslibrary's, regenerated with an added f projector that was set by agreement with VASP.", "Holding 4f in the core leaves false steps in formation energy from one lanthanide to the next. The energy above the hull mostly cancels these steps. A frozen 4f shell overstates the lanthanides' contraction. In our r²SCAN tests against measured cells, insulators' volumes were typically 2% too large with Pr or Nd and 1 to 2% too small with Dy to Tm, against 0.5% too large with Y, La or Lu.", "Without spin–orbit coupling, a narrow gap in r²SCAN+rVV10 of a compound of Sb, Te, Hg or Tl can be too wide as well as too narrow.", "Its values with spin–orbit coupling are our DFT code's without it, plus the changes that VASP finds in r²SCAN, since our DFT code can't add it with our PAW files that hold 4f electrons in the core."], "caution": "Some of these results are doubtful; see the notes after them.", "values": {"formation_energy_eV_per_atom": -1.743, "energy_above_hull_meV_per_atom": 0, "band_gap_eV": 0.14, "gap_is_direct": true, "least_direct_gap_eV": 0.14, "density_g_per_cm3": 6.86, "volume_Å3_per_atom": 32.49, "magnetic_order_without_4f_moments": "none", "formation_energy_with_spin_orbit_eV_per_atom": -1.727, "dimensions_of_bonding": 3, "is_polar": false, "nearest_neighbours_Å": {"Nd–Te": 3.18}, "neighbours": {"Nd1": "7 Te (5 at 3.18, 1 at 3.19 and 1 at 3.27 Å)", "Nd2": "8 Te (7 at 3.23 to 3.30 and 1 at 3.73 Å)", "Te1": "5 Nd (2 at 3.18, 1 at 3.19 and 2 at 3.23 Å)", "Te2": "5 Nd (1 at 3.18, 3 at 3.27 and 1 at 3.73 Å)", "Te3": "5 Nd (2 at 3.18, 2 at 3.25 and 1 at 3.30 Å)"}, "lowest_mixture_of_other_formulas": [{"formula": "Nd5Te7", "space_group": "C2/m", "share_of_atoms": 0.72, "formation_energy_eV_per_atom": -1.707, "structure_is_from": "Alexandria"}, {"formula": "Nd5Te9", "space_group": "P-4", "share_of_atoms": 0.28, "formation_energy_eV_per_atom": -1.601, "structure_is_by_analogy": true}], "energy_above_that_mixture_meV_per_atom": -66}, "measured": ["Measured at 153 K: a = 12.186 Å, b = 4.387 Å and c = 11.869 Å (Ijjaali and Ibers, Acta Crystallographica C, 2002; COD 2012921). The relaxed volume is 2.4% larger. In the measured cell, the relaxed fractional coordinates put every atom within 0.03 Å of its measured place.", "Measured on Nd2Te3 (phase not stated): band gap 0.8 eV.", "Measured on Nd2Te3 (Th3P4 type, I-43d): band gap 0.6 eV.", "Measured: density 7 g/cm³ (orthorhombic, 298 K).", "Measured on Nd2Te3 (phase not stated): formation enthalpy -190 kcal/mol (298 K).", "Measured: volume 31.72 Å³/atom (153 K, diffraction)."], "structure": {"cell": {"a": 12.294, "b": 4.411, "c": 11.982}, "sites": [["Nd", "4c", 0.0166, 0.25, 0.1874], ["Nd", "4c", 0.1961, 0.25, 0.4985], ["Te", "4c", 0.1193, 0.25, 0.9428], ["Te", "4c", 0.2748, 0.25, 0.1982], ["Te", "4c", 0.4569, 0.25, 0.8764]], "relaxed_in": "r²SCAN+rVV10", "before_relaxation": {"source": "a measured one from the Crystallography Open Database", "space_group": "Pnma", "cell": {"a": 12.186, "b": 4.387, "c": 11.869}, "sites": [["Nd", "4c", 0.0153, 0.25, 0.1876], ["Nd", "4c", 0.196, 0.25, 0.4993], ["Te", "4c", 0.1196, 0.25, 0.9431], ["Te", "4c", 0.274, 0.25, 0.2], ["Te", "4c", 0.4562, 0.25, 0.8764]]}}, "notes_on_the_results": {"notes": ["With a gap as narrow as this crystal's, r²SCAN+rVV10 can put the wrong valley lowest, as it does in Ge.", "Through its 7 Te, Nd1 shares faces with 2 Nd, edges with 8 Nd, and corners with 6 Nd. Through its 8 Te, Nd2 shares faces with 4 Nd, edges with 6 Nd, and corners with 8 Nd.", "Learned potentials relaxed some other structures of this formula and put them higher, and DFT didn't calculate them, so one may still be lower. The nearest are in space groups I-42d and Fddd, and are estimated to lie about 30 and 65 meV per atom higher.", "The relaxed crystal is itself among the listed phases, one from the Materials Project, and the Materials Project or the COD lists a sample in its space group.", "No moments survive from a start with parallel spins.", "The band gap is direct, at Γ. The calculation leaves out spin–orbit coupling, which may narrow or close its gap. In our tests on 257 tellurides, it took 0.2 eV off the gap in the median, and up to 0.6.", "In VASP's r²SCAN, any gap with spin–orbit coupling is at most 0.04 eV. That doesn't show what the gap in our DFT code's r²SCAN+rVV10 would be with the coupling."]}, "run_times": {"relaxation_and_ground_state": ["The learned potential PET-OMat, first guess at the structure, which DFT may not use (20 atoms): 19 s on 4 vCPUs (Intel Xeon).", "Our DFT code, r²SCAN+rVV10 single point, 4 runs (20 atoms): from 9 s (20 k-points, spin-polarised, light settings) to 20 s (20 k-points, spin-polarised) on 16 vCPUs, summing to 59 s.", "Our DFT code, r²SCAN+rVV10 single point (20 atoms, 20 k-points, light settings): 9 s on 4 vCPUs (AMD EPYC).", "Our DFT code, r²SCAN+rVV10 relaxation (20 atoms, 32 k-points, 4 steps): 11 s on 16 vCPUs (AMD EPYC).", "Our DFT code, r²SCAN+rVV10 single point with band energies, 2 runs (20 atoms, 40 k-points): 8 s (bands at 4 k-points) and 13 s (bands at 48 k-points) on 16 vCPUs (AMD EPYC)."]}}